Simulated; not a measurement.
{"formula": "SrSeS2", "space_group": "C2/c", "property": "spin–orbit splittings at the band edges", "method": {"name": "r²SCAN with spin–orbit coupling", "program": "dft", "known_error": "In our tests on 11 semiconductors with no atom heavier than tellurium, r²SCAN's split-off energies were typically 5% under the measured ones (in Carrier and Wei, arXiv:cond-mat/0403409), while its gaps are usually too narrow, and its spin splittings have had only one test against measurement (Sakano et al., arXiv:1205.3005)."}, "notes": ["The bands, and so the gap, were made self-consistent with spin–orbit coupling, with no atom moved.", "The crystal has an inversion, which with time reversal keeps every level twofold, so no band's spins are split.", "Coordinates of k are in the reciprocal axes of the conventional cell."], "caution": "The crystal's structure or ground state is in some doubt; see the notes after the results.", "structure": {"cell": {"a": 8.299, "b": 7.421, "c": 8.26, "beta": 120.19}, "sites": [["Sr", "4e", 0, 0.1182, 0.25], ["Se", "4e", 0, 0.6009, 0.25], ["S", "8f", 0.1445, 0.2078, 0.6567]], "relaxed_in": "r²SCAN+rVV10", "starting_structure": "a calculated one from the Alexandria database"}, "values": {"r²SCAN_gap_without_the_coupling_eV": 0.95, "r²SCAN_gap_with_the_coupling_eV": 0.95, "valence_top_at": "zone-boundary point k = (0.5, 0.5, 0)", "conduction_bottom_at": "zone-boundary point k = (0, 1, 0)", "valence_spin_splitting_meV": 0, "valence_spin_splitting_coefficient_α_eV_Å": 0, "conduction_spin_splitting_meV": 0, "conduction_spin_splitting_coefficient_α_eV_Å": 0}, "ground_state": {"method": "r²SCAN+rVV10", "program": "dft", "energy_above_hull_meV_per_atom": 99, "magnetic_order": "none"}, "notes_on_the_results": {"notes": ["Without the coupling, neither edge is a threefold level that lies clear of the other bands, so no split-off energy is given.", "The remaining notes are on the crystal's structure and ground state.", "Started from a learned potential's guess instead, DFT relaxes the crystal into another form, with space group C2/c and 27.64 Å³ per atom, which is 21 meV per atom lower, and which the energy above the hull doesn't count.", "At its size, the gap in r²SCAN+rVV10 is typically 20 to 40% too narrow, by our tests, and can be under half the real one."]}, "run_times": {"this_property": ["r²SCAN single point, 2 runs (8 atoms): 7 s (45 k-points) and 14 s (175 k-points) on 4 vCPUs (AMD EPYC).", "r²SCAN single point with band energies, 2 runs (8 atoms, 45 k-points): 6 s (bands at 12 k-points) and 13 s (bands at 80 k-points) on 4 vCPUs (AMD EPYC).", "r²SCAN+SOC single point with band energies (8 atoms, 45 k-points, with a search for the band edges over many further k-points): 12 s on 16 vCPUs (AMD EPYC).", "Together these used 5.9 vCPU-minutes."]}}